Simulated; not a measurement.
{"what": "Modifying a surface, as before an etch: OH replaced by Cl, on Ge(100)-(2×1), with one OH and one H on each dimer, and every OH on the same side of the row", "coverage": "1 exchange in the cell, which is 0.8 per nm², or 1/8 for each (1×1) cell of the unreconstructed face", "series": "The coverage changes, through 1, 2, 3 and 4 in the cell.", "method": "Plane-wave PAW DFT in our DFT code, with a smooth cutoff centred on 570 eV, a Γ-centred 3×3 mesh, a dipole correction, and Gaussian smearing of 0.02 eV, extrapolated to zero. Slabs and gases were relaxed in r²SCAN+rVV10. RPBE, rev-vdW-DF2 and HSE06 are single points on the r²SCAN+rVV10 structures and lattice, and of those only rev-vdW-DF2 has dispersion. The cell keeps the untreated lattice, so a modified layer can be strained. Energies have no zero-point, thermal or spin–orbit terms, and none is a barrier. Each slab's energy had a search for lower electronic states, spin-polarised ones included (a lighter one in HSE06). Each gas is the lowest of a few shapes, in each functional's own lowest spin, which needn't be the measured ground state.", "starting_surface": "Ge₅₆H₂₄O₄, over 128.0 Å². The slab was cut from the bulk crystal, with 7 atomic layers and an H-capped back. The lowest 2 layers and their H are held. The best arrangements from annealing with the learned potential PET-MAD-S were at most 0.01 eV lower in DFT.", "search": "Basin hopping with short anneals, on the learned potentials PET-MAD-XS and PET-MAD-S (1.6), which have no spin, tried 4,197 structures, with the added atoms on the surface, in its bonds and beneath it. The lowest structures on like materials and with other added elements were also tried here, first on a learned potential. The surface's own atoms could move, but none was added or lost beyond the exchange, which fixes only the net composition. A structure didn't count if a molecule had come off (but for a hydride that hydrogen bonds hold), if two like added atoms had bonded, if one lay among the held atoms, or if it stood over 6 Å above the starting top. Nor did one in which another OH had come apart, though that can be downhill by itself. DFT calculated 7 of them and relaxed 7, with PET-MAD-S choosing the optimiser's steps. The lowest in this cell needn't be the real surface's form, nor one that it can reach.", "known_errors": "This kind's check against measurements passed for structures, and missed for energies and levels. In r²SCAN+rVV10, 25 bond lengths of adatoms on metals, Si and Ge were off by a mean 1.3% (0.03 Å), and the commonest site was right in all 30 layers, though for I on Ni(100) the lowest structure was a rebuilt one, and not the measured overlayer. It overbound H, O, Cl and I on metals by a mean 12% of the bond to the free atom (0.41 eV in 14 cases, against a mark of 8%), and by 28% in the four with a halogen. On those 14, rev-vdW-DF2 erred by 12% and RPBE by 5%. They take the lowest calculated coverage, which can be below the measured one. In r²SCAN+rVV10, eight changes of a work function, ionisation energy or electron affinity were off by a mean 38% (0.51 eV, against a mark of 25%), and 11 of 12 measured signs were right. The largest error was 87% (2.6 eV), for O on diamond, where the search found a rebuilt layer that the real surface needn't have. No binding energy was checked on a semiconductor. Against nine measured enthalpies of reactions among main-group gases, the bare electronic energies were off by a mean 2% (0.16 eV) in r²SCAN+rVV10, 8% in RPBE, 5% in rev-vdW-DF2 and 2% in HSE06. Against four of tungsten's fluorides, which also lack spin–orbit coupling, r²SCAN+rVV10 overbound by a mean 7% (0.9 eV). Removal energies haven't been checked against measurements, and aren't etch rates. They can jump by several eV between coverages, with how well the hole heals. Of about 1,600 whose remaining atoms another calculation also reached, a fifth were over 10% lower with the rest in its lowest known form. RPBE's removal energies can be far below the others'. In one test each on Si, TiN and HfO₂, relaxing the slabs in RPBE at its own volume raised them by 1, 5 and 19% (up to 0.65 eV), which closed under a fifth of that difference. A second search, twice as hard and from another seed, ended over 0.05 eV a cell above or below the first in 3 of 78 plain overlayers, and in 33 of 76 rebuilt layers. Those 33 differed by a median 3% of the mean reaction energy (0.04 eV), and four by over 10%. On the same structures and one k-point, VASP differed from our DFT code by a mean 0.7% in both 173 reaction energies (0.01 eV) and 100 removal energies (0.03 eV).", "lowest_structure_in_r²SCAN+rVV10": "The added atoms lie on the surface, and break none of its back bonds.", "reaction_energies_eV (negative is downhill)": [{"reaction": "OH(surface) + HCl(g) → Cl(surface) + H₂O(g)", "mean_from_the_starting_surface": {"r²SCAN+rVV10": -0.61, "RPBE": -0.57, "rev-vdW-DF2": -0.62, "HSE06": -0.61}, "methods_on_its_sign": "they agree"}, {"reaction": "OH(surface) + 1/2 Cl₂(g) → Cl(surface) + 1/2 O₂(g) + 1/2 H₂(g)", "mean_from_the_starting_surface": {"r²SCAN+rVV10": 0.91, "RPBE": 0.88, "rev-vdW-DF2": 0.94, "HSE06": 1.03}, "methods_on_its_sign": "they agree"}], "taking_off_an_atom": {"about": "The energy to take one atom of the surface into the gas, alone or with ligands from within 5 Å. PET-MAD-S ranked up to 12 unlike atoms that have enough within that reach, mostly with only their own and the nearest others, and DFT relaxed what the easiest of those left behind. That had no further search, so each value is an upper bound on its reaction's energy in this cell. A lone atom was taken from a modified site. Bonds and moves are net changes, since a like atom can drop into the hole. Only these products were tried.", "from_this_surface": [{"leaves_as": "GeCl(g)", "its_unpaired_electrons_in_r²SCAN+rVV10": 1, "energy_eV": {"r²SCAN+rVV10": 5.04, "RPBE": 3.66, "rev-vdW-DF2": 4.32, "HSE06": 4.8}, "methods_on_the_sign": "they agree", "bonds_cut": {"Ge–Ge": 3}, "its_ligands": "It had 1 of its 1 ligand already. For this product no atom was tried with its neighbours' ligands, which could cost less.", "atoms_tried": 1, "largest_move_of_the_rest_Å": 1.5}], "from_the_starting_surface": [{"leaves_as": "GeH(g)", "its_unpaired_electrons_in_r²SCAN+rVV10": 1, "energy_eV": {"r²SCAN+rVV10": 5.63, "RPBE": 4.4, "rev-vdW-DF2": 4.88, "HSE06": 5.51}, "methods_on_the_sign": "they agree", "bonds_cut": {"Ge–Ge": 3}, "its_ligands": "It had 1 of its 1 ligand already. For this product no atom was tried with its neighbours' ligands, which could cost less.", "atoms_tried": 2, "largest_move_of_the_rest_Å": 1.67}]}, "the_modified_layer": {"about": "All in r²SCAN+rVV10, as means over each group. For the surface's own atoms, two numbers are the values before and after the modification. Bonds are judged by distance. A back bond joins two of the starting surface's atoms, other than H and terminal groups, and counts as broken once it's 25% longer or another atom has gone into it. ICOHP (more negative for a stronger covalent bond, and not a bond energy) and the bond order ICOBI come from our DFT code's own, still provisional projection, and compare only between bonds of the same elements. Bader's charges are left out where their basins are in doubt. Löwdin's depend on the projection, and show only trends.", "added_atoms": [{"atoms": "1 Cl, bonded to 1 Ge", "height_over_those_Å": 2.05, "Bader_charge_e": -0.57, "Löwdin_charge_e": -0.27, "Cl–Ge": {"length_Å": 2.202, "ICOHP_eV": -5.89, "ICOBI": 0.83}}], "lowest_and_highest_added_atom_over_the_starting_top_Å": [-0.12, -0.12], "mean_distance_to_the_nearest_like_added_atom_Å": {"Cl": 11.31}, "the_surface's_atoms": [{"atoms": "1 Ge, bonded to 1 Cl of the added atoms", "rise_Å": -0.04, "Bader_charge_e": [0.65, 0.45], "change_of_Löwdin_charge_e": -0.2, "back_bonds_an_atom": {"before": 3.0, "kept": 3.0}, "kept_back_bonds": {"to": "Ge", "length_Å": [2.469, 2.467], "ICOHP_eV": [-5.1, -5.06], "ICOBI": [0.853, 0.863]}}], "broken_back_bonds_in_the_cell": 0}, "levels_eV": {"about": "The edges are the highest filled and lowest empty levels on the mesh, from the vacuum over the top face. The whole slab's are often states of its untreated back, so the upper half's take only levels with a third or more of their weight above about the starting slab's middle, and can jump by 1 eV or more as a level crosses that share. They are a thin slab's, which may be surface states, and aren't the bulk's ionisation energy or electron affinity.", "edges": {"r²SCAN+rVV10": {"before": {"whole_slab": [-5.06, -3.68], "upper_half": [-5.06, -3.68]}, "after": {"whole_slab": [-5.35, -3.98], "upper_half": [-5.35, -3.98]}}, "HSE06": {"before": {"whole_slab": [-5.29, -3.54], "upper_half": [-5.29, -3.54]}, "after": {"whole_slab": [-5.57, -3.83], "upper_half": [-5.57, -3.83]}}}, "rise_of_the_vacuum_level_over_the_held_atoms'_potential": {"r²SCAN+rVV10": 0.29, "RPBE": 0.29, "rev-vdW-DF2": 0.28, "HSE06": 0.29}}, "other_structures": {"others_that_r²SCAN+rVV10_relaxed_to_within_0.01_to_0.2_eV_a_cell": 3, "some_with_other_sites_or_bonds (which needn't be the next lowest)": [{"r²SCAN+rVV10_energy_above_this_one_eV_a_cell": 0.8, "added_atoms": "1 Cl bonded to 1 Ge. Broken bonds of the surface's own: 1."}]}, "structure": {"about": "Relaxed in r²SCAN+rVV10, in Cartesian Å, and without its 56 deepest atoms.", "cell": [[11.313, 0.0, 0.0], [0.0, 11.313, 0.0], [0.0, 0.0, 31.0]], "added": ["Cl 8.31 8.28 13.26"], "others": ["H 3.22 3.03 13.45", "H 6.27 6.21 13.31", "H 0.74 0.74 13.21", "O 0.13 0.04 12.92", "O 5.67 5.58 12.91", "O 2.63 2.55 12.87", "H 11.13 5.81 12.74", "H 2.70 8.64 12.74", "H 8.35 2.98 12.73", "H 5.50 0.14 12.73", "Ge 2.32 9.01 11.29", "Ge 7.98 3.34 11.29", "Ge 5.14 0.51 11.28", "Ge 10.81 6.15 11.28", "Ge 0.57 10.81 11.28", "Ge 6.20 5.13 11.26", "Ge 3.34 2.26 11.23", "Ge 9.02 7.90 11.21", "Ge 9.98 9.85 10.06", "Ge 4.31 4.18 10.04", "Ge 1.35 7.15 10.03", "Ge 6.99 1.49 10.03", "Ge 4.17 9.97 10.02", "Ge 9.83 4.30 10.01", "Ge 7.14 6.98 9.96", "Ge 1.50 1.33 9.94"]}, "beyond_DFT": {"method": "The RPA is exact exchange and the random-phase approximation's correlation on PBEsol's orbitals, in our DFT code, as single points without spin on the r²SCAN+rVV10 structures, and rSE adds renormalised single excitations. The slabs have one shifted k-point, or 2×2 where that needed a large correction, and 10 Å or more of vacuum, and the response a cutoff of 200 eV, with our DFT code's own corrections for the mesh and that cutoff. A 2×2 mesh moved three such energies by at most 2%, and six with large corrections by 1 to 22% (about 0.02 eV at most). 400 eV moved three on Si(100) by about 1%. These values haven't been checked against measurements.", "k_mesh": "1×1", "reaction": "OH(surface) + HCl(g) → Cl(surface) + H₂O(g)", "mean_from_the_starting_surface_eV": {"RPA": -0.6, "RPA+rSE": -0.53}}, "run_times": ["r²SCAN+rVV10 relaxation of the starting surface in our DFT code, with other functionals' single points (84 atoms): 791 s on 16 vCPUs (AMD EPYC).", "r²SCAN+rVV10 relaxations of a gas in our DFT code, with other functionals' single points, 7 runs (2 to 3 atoms): 29 to 800 s each on 8 vCPUs (AMD EPYC).", "r²SCAN+rVV10 relaxations with the treatment undone, in our DFT code (84 atoms): 1,196 s on 16 vCPUs (AMD EPYC 9755).", "r²SCAN+rVV10 relaxations of the surfaces that products leave behind, in our DFT code, with other functionals' single points, 2 runs (81 to 82 atoms): 9,849 to 12,266 s each on 16 vCPUs (Intel Xeon).", "HSE06 single points in our DFT code, from r²SCAN+rVV10's states, 2 runs (83 to 84 atoms): 104 to 111 s each on one H100.", "basin hopping on the learned potentials PET-MAD-XS and PET-MAD-S (1.6), 2 runs (83 atoms): 473 to 565 s each on 16 vCPUs (AMD EPYC, Intel Xeon).", "r²SCAN+rVV10 relaxations of a coverage's candidates in our DFT code, with other functionals' single points (83 atoms): 2,784 s on 16 vCPUs (AMD EPYC).", "relaxations with a learned potential, and not DFT, 2 runs (83 atoms): 1 s each on one shared H100.", "the RPA on PBEsol's orbitals, in our DFT code, 4 runs (2 to 84 atoms): 12 to 56 s each on one H100."]}